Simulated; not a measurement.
{"formula": "RbLiCrTe3", "space_group": "P2_1/m", "property": "band gap", "method": {"name": "HSE06, without phonons or spin–orbit coupling", "program": "dft", "known_error": "In our tests HSE06 left no gap in two magnets that are measured to have one of about 1 eV or more."}, "notes": ["The calculation keeps the crystal's symmetry, so it could miss a gap that needs orbitals or charges to order, or atoms to pair.", "The remaining notes are on the crystal's structure and ground state.", "r²SCAN+rVV10 can give a metal moments that are too large, or that the real one lacks, and can choose the wrong order."], "caution": "The crystal's structure or ground state is in some doubt; see the notes after the results.", "structure": {"cell": {"a": 8.973, "b": 4.035, "c": 10.685, "beta": 114.22}, "sites": [["Rb", "2e", 0.0329, 0.25, 0.2845], ["Li", "2e", 0.5339, 0.25, 0.6087], ["Cr", "2e", 0.4765, 0.25, 0.152], ["Te", "2e", 0.3299, 0.25, 0.8724], ["Te", "2e", 0.6845, 0.25, 0.4251], ["Te", "2e", 0.7438, 0.25, 0.8725]], "relaxed_in": "r²SCAN+rVV10", "starting_structure": "a calculated one from the Alexandria database"}, "values": {"band_gap_eV": 0.0}, "ground_state": {"method": "r²SCAN+rVV10", "program": "dft", "energy_above_hull_meV_per_atom": 68, "band_gap_eV": 0.0, "band_gap_with_spin_orbit_eV": 0.0, "magnetic_order": "ferromagnetic", "kind_of_order_is_decided_in_this_method": false}, "notes_on_the_results": {"notes": ["Neither spin has a gap at the Fermi level in HSE06.", "The remaining notes are on the crystal's structure and ground state.", "The magnetic order is undecided, since the lowest states are too close to rank with confidence."]}, "run_times": {"this_property": ["HSE06 single point with band energies (12 atoms, 48 k-points, bands at 14 k-points, spin-polarised): 2.5 min on 16 vCPUs (Intel Xeon).", "HSE06 single point with band energies (12 atoms, 48 k-points, bands at 14 k-points, spin-polarised): 81 s on 32 vCPUs (Intel Xeon).", "PBEsol+U single point, 6 runs (12 atoms, 12 k-points, spin-polarised): 13 to 25 s each on 4 vCPUs (Intel Xeon), summing to 1.9 min.", "PBEsol+U search for the lowest filling of the orbitals (12 atoms, 12 k-points, spin-polarised, light settings): 17 s on 4 vCPUs (Intel Xeon).", "Together these used 92 vCPU-minutes."]}}